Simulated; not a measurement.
{"formula": "Tl2LaNpSe4", "space_group": "P2/m", "property": "relaxed structure and formation energy", "method": {"name": "r²SCAN+rVV10", "program": "dft", "known_error": "On compounds of Pa to Cm in our tests, with or without rVV10, it missed over 50 measured formation enthalpies by 0.07 to 0.08 eV per atom and 147 volumes by 2.2% on average."}, "notes": ["A learned potential took the relaxation's first steps, and DFT finished it. No distortion of lower symmetry was looked for, except any that an order of spins or orbitals brings, so the crystal may be unstable against one.", "The values with spin–orbit coupling rest on a further run, with no atom moved and the spins started along c. All the others leave it out. With Pa to Cm we haven't tested the coupling's effect on the formation energy against measurement, and it can differ much between functionals and between programs.", "The hull is built from a list of measured and predicted phases of these elements, in the same method. Most of those were relaxed by a learned potential and then loosely by DFT, which in a few left the potential's cell as it was.", "In our tests the cohesive energies of Th to Cm missed by up to 1 eV per atom.", "Without spin–orbit coupling, which lowers free atoms of Tl, Pb, Bi and Po, the cohesive energy is too high.", "A label such as Tl1 counts that element's sites, in the structure's order.", "Our list of phases has no other structure of this formula, so none was compared.", "A partly filled 5f shell has several states in r²SCAN, and a calculation can end in one that is up to 0.1 eV per atom above the lowest, with another gap and another ranking of the magnetic orders.", "The moments on neptunium are the spins alone, without the orbital moment, which opposes the spin and is usually as large or larger. The real moments on neptunium, and their order, may be quite different, or they may vanish.", "Neptunium has no stable isotope, so this crystal is radioactive.", "With spin–orbit coupling a gap in r²SCAN+rVV10 is usually too narrow, so it needn't be nearer the real one than the gap without.", "r²SCAN+rVV10 can choose the wrong magnetic order, or give one to a crystal that really has none."], "values": {"formation_energy_eV_per_atom": -1.505, "energy_above_hull_meV_per_atom": 1, "cohesive_energy_eV_per_atom": 4.59, "band_gap_eV": 1.2, "gap_is_direct": false, "least_direct_gap_eV": 1.22, "density_g_per_cm3": 7.4, "volume_Å3_per_atom": 30.88, "magnetic_order": "antiferromagnetic", "kind_of_order_is_decided_in_this_method": true, "net_moment_μB_per_formula_unit": 0.0, "formation_energy_with_spin_orbit_eV_per_atom": -1.442, "band_gap_with_spin_orbit_eV": 1.03, "dimensions_of_bonding": 3, "is_polar": false, "nearest_neighbours_Å": {"Np–Se": 2.95, "La–Se": 3.0, "Tl–Se": 3.3}, "neighbours": {"Tl1": "6 Se (4 at 3.34 and 2 at 3.35 Å) [TlSe₆ octahedron, angles 81 to 99°]", "Tl2": "6 Se at 3.30 Å [TlSe₆ octahedron, angles 80 to 100°]", "La": "6 Se (4 at 3.00 and 2 at 3.01 Å) [LaSe₆ octahedron, angles 86 to 94°]", "Np": "6 Se at 2.95 Å [NpSe₆ octahedron, angles 86 to 94°]", "Se1": "1 Np at 2.95 Å, 2 La at 3.00 Å and 3 Tl (2 at 3.30 and 1 at 3.35 Å)", "Se2": "2 Np at 2.95 Å, 1 La at 3.01 Å and 3 Tl (1 at 3.30 and 2 at 3.34 Å)"}, "lowest_mixture_of_other_formulas": [{"formula": "TlLaSe2", "space_group": "R-3m", "share_of_atoms": 0.5, "formation_energy_eV_per_atom": -1.645, "structure_is_by_analogy": true}, {"formula": "TlNpSe2", "space_group": "R-3m", "share_of_atoms": 0.5, "formation_energy_eV_per_atom": -1.367, "structure_is_from": "OQMD"}], "energy_above_that_mixture_meV_per_atom": 1}, "structure": {"cell": {"a": 7.498, "b": 4.327, "c": 8.013, "beta": 108.16}, "sites": [["Tl", "1a", 0, 0, 0], ["Tl", "1e", 0.5, 0.5, 0], ["La", "1f", 0, 0.5, 0.5], ["Np", "1g", 0.5, 0, 0.5], ["Se", "2m", 0.2435, 0, 0.7138], ["Se", "2n", 0.2684, 0.5, 0.2889]], "relaxed_in": "r²SCAN+rVV10", "before_relaxation": {"source": "a calculated one from the Alexandria database", "space_group": "P2/m", "cell": {"a": 7.513, "b": 4.337, "c": 8.117, "beta": 108.01}, "sites": [["Tl", "1a", 0, 0, 0], ["Tl", "1e", 0.5, 0.5, 0], ["La", "1f", 0, 0.5, 0.5], ["Np", "1g", 0.5, 0, 0.5], ["Se", "2m", 0.2448, 0, 0.7108], ["Se", "2n", 0.2745, 0.5, 0.2946]]}}, "notes_on_the_results": {"notes": ["Through its 6 Se, Tl1 shares edges with 6 Tl, 4 La and 2 Np, and corners with 6 Np. Through its 6 Se, Tl2 shares edges with 6 Tl, 2 La and 4 Np, and corners with 6 La. Through its 6 Se, La shares edges with 6 Tl, 2 La and 4 Np, and corners with 6 Tl. Through its 6 Se, Np shares edges with 6 Tl, 4 La and 2 Np, and corners with 6 Tl.", "The formation energy is relative to hcp Tl, double hcp La, α-Np and trigonal Se.", "Its gap is called direct or indirect in the zone of the magnetic cell, which is twice as large as the crystal's primitive cell and folds its bands. r²SCAN puts the filled 5f levels of neptunium too high and the empty ones too low, so the real gap may be much wider than r²SCAN's."]}, "run_times": {"relaxation_and_ground_state": ["The learned potential PET-OMat, first guess at the structure, which DFT may not use (8 atoms): 11 s on 4 vCPUs (AMD EPYC).", "r²SCAN+rVV10 single point, 14 runs (spin-polarised): from 40 s (8 atoms, 36 k-points, light settings) to 2.2 min (8 atoms, 36 k-points) on 4 vCPUs (Intel Xeon), summing to 15 min.", "r²SCAN+rVV10 single point (32 atoms, 9 k-points, spin-polarised, light settings): 52 s on 16 vCPUs (AMD EPYC).", "r²SCAN+rVV10 relaxation, 4 runs (spin-polarised): from 1.9 min (8 atoms, 168 k-points, 4 steps) to 8.7 min (16 atoms, 80 k-points, 4 steps) on 16 vCPUs, summing to 16 min.", "r²SCAN+rVV10 single point with band energies, 3 runs (16 atoms, spin-polarised): from 65 s (12 k-points, bands at 10 k-points) to 4.3 min (80 k-points, bands at 53 k-points) on 16 vCPUs (Intel Xeon), summing to 9.3 min.", "r²SCAN+rVV10+SOC single point with band energies, 2 runs (16 atoms, 12 k-points): 6.2 min (bands at 10 k-points) and 55 min (with a search for the band edges over many further k-points) on 16 vCPUs (Intel Xeon).", "Together these used 24 vCPU-hours."]}}